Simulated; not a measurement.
{"formula": "SrCaMgBi2", "space_group": "Cmc2_1", "property": "Raman spectrum", "method": {"name": "harmonic modes at Γ, from force constants by displacements in r²SCAN+rVV10, and Born charges and Raman tensors by perturbation theory in r²SCAN, with Placzek's formula for a powder's areas at 532 nm and 300 K, off resonance", "program": "The DFT code, with our own scripts for the modes, their symmetries and their areas", "known_error": "In our tests on 40 insulators, half of 110 measured Raman lines were met within 1.4%, and nine in ten within 7%; the line of largest area was the one that is measured strongest in 8 of 10 crystals (whose spectra we took from memory), and no efficiency was set against a measured one."}, "notes": ["Strongest means of largest area. Widths aren't calculated, and a narrow line may stand taller.", "Only a few kinds of bond are examined in naming a mode's motion, so it may also stretch others.", "The vibrations are calculated without spin–orbit coupling, which can shift them with such heavy atoms.", "Stability away from Γ wasn't calculated.", "The remaining notes are on the crystal's structure and ground state.", "The ground state's two gaps alone don't show whether spin–orbit coupling has inverted the bands.", "Without spin–orbit coupling, the gap in r²SCAN+rVV10 of a compound of Pb, Bi or Po can be far wider than the real one, as it is in PbTe and Bi₂Te₃.", "With spin–orbit coupling a gap in r²SCAN+rVV10 is usually too narrow, unless the bands are inverted, so it needn't be nearer the real one than the gap without."], "caution": "Some of these results are doubtful; see the notes after them.", "structure": {"cell": {"a": 4.798, "b": 18.331, "c": 7.412}, "sites": [["Sr", "4a", 0, 0.1978, 0], ["Ca", "4a", 0, 0.02, 0.2968], ["Mg", "4a", 0, 0.4035, 0.1245], ["Bi", "4a", 0, 0.1715, 0.5179], ["Bi", "4a", 0, 0.4371, 0.517]], "relaxed_in": "r²SCAN+rVV10", "starting_structure": "a guess, made by putting other elements into another crystal's structure, and relaxing or resizing it with learned potentials"}, "values": {"lines_allowed_by_symmetry": 27, "strongest_line_cm-1": 60, "strongest_line_percent_of_area": 22, "strongest_line_efficiency_1e-9_per_cm_per_sr": 2300, "total_efficiency_1e-9_per_cm_per_sr": 11000, "lines": [{"frequency_cm-1": 48, "symmetry": "B2", "area_percent_of_strongest": null, "kinetic_energy_and_motion": "Bi 91%"}, {"frequency_cm-1": 50, "symmetry": "A1", "area_percent_of_strongest": 6, "kinetic_energy_and_motion": "Bi 84%"}, {"frequency_cm-1": 56, "symmetry": "A1", "area_percent_of_strongest": 23, "kinetic_energy_and_motion": "Sr 58%, Bi 37%"}, {"frequency_cm-1": 57, "symmetry": "A2", "area_percent_of_strongest": 16, "kinetic_energy_and_motion": "Bi 76%, Sr 20%"}, {"frequency_cm-1": 60, "symmetry": "A1", "area_percent_of_strongest": 100, "kinetic_energy_and_motion": "Bi 73%, Sr 22%"}, {"frequency_cm-1": 71, "symmetry": "B1", "area_percent_of_strongest": 11, "kinetic_energy_and_motion": "Bi 90%"}, {"frequency_cm-1": 72, "symmetry": "B2", "area_percent_of_strongest": "<1", "kinetic_energy_and_motion": "Sr 60%, Bi 38%"}, {"frequency_cm-1": 73, "symmetry": "A2", "area_percent_of_strongest": 17, "kinetic_energy_and_motion": "Bi 90%"}, {"frequency_cm-1": 79, "symmetry": "B2", "area_percent_of_strongest": 2, "kinetic_energy_and_motion": "Bi 65%, Sr 32%"}, {"frequency_cm-1": 82, "symmetry": "A1", "area_percent_of_strongest": 55, "kinetic_energy_and_motion": "Bi 95%"}, {"frequency_cm-1": 88, "symmetry": "B2", "area_percent_of_strongest": 16, "kinetic_energy_and_motion": "Bi 98%"}, {"frequency_cm-1": 96, "symmetry": "B1", "area_percent_of_strongest": 1, "kinetic_energy_and_motion": "Sr 80%, Bi 16%"}, {"frequency_cm-1": 101, "symmetry": "A2", "area_percent_of_strongest": "<1", "kinetic_energy_and_motion": "Sr 71%, Bi 28%"}, {"frequency_cm-1": 113, "symmetry": "A1", "area_percent_of_strongest": 6, "kinetic_energy_and_motion": "Sr 81%"}, {"frequency_cm-1": 114, "symmetry": "B2", "area_percent_of_strongest": 8, "kinetic_energy_and_motion": "Sr 70%, Bi 23%"}, {"frequency_cm-1": 135, "symmetry": "A1", "area_percent_of_strongest": 94, "kinetic_energy_and_motion": "Ca 70%"}, {"frequency_cm-1": 153, "symmetry": "A2", "area_percent_of_strongest": 2, "kinetic_energy_and_motion": "Ca 99%"}, {"frequency_cm-1": 154, "symmetry": "A1", "area_percent_of_strongest": 10, "kinetic_energy_and_motion": "Ca 83%"}, {"frequency_cm-1": 163, "symmetry": "B1", "area_percent_of_strongest": 5, "kinetic_energy_and_motion": "Ca 81%"}, {"frequency_cm-1": 163, "symmetry": "B2", "area_percent_of_strongest": 2, "kinetic_energy_and_motion": "Mg 57%, Ca 38%; stretches Mg–Bi"}, {"frequency_cm-1": 166, "symmetry": "B2", "area_percent_of_strongest": 4, "kinetic_energy_and_motion": "Ca 72%"}, {"frequency_cm-1": 170, "symmetry": "A1", "area_percent_of_strongest": 30, "kinetic_energy_and_motion": "Mg 78%; stretches Mg–Bi"}, {"frequency_cm-1": 229, "symmetry": "B2", "area_percent_of_strongest": "<1", "kinetic_energy_and_motion": "Ca 52%, Mg 46%; stretches Mg–Bi"}, {"frequency_cm-1": 240, "symmetry": "B2", "area_percent_of_strongest": 8, "kinetic_energy_and_motion": "Mg 71%, Ca 24%; stretches Mg–Bi"}, {"frequency_cm-1": 242, "symmetry": "A1", "area_percent_of_strongest": 37, "kinetic_energy_and_motion": "Mg 89%; stretches Mg–Bi"}, {"frequency_cm-1": 248, "symmetry": "A2", "area_percent_of_strongest": 5, "kinetic_energy_and_motion": "Mg 93%; stretches Mg–Bi"}, {"frequency_cm-1": 249, "symmetry": "B1", "area_percent_of_strongest": 1, "kinetic_energy_and_motion": "Mg 89%; stretches Mg–Bi"}], "optical_modes_by_where_symmetry_allows_them": {"Raman": "5A2", "Raman and infrared": "9A1 + 4B1 + 9B2"}, "mean_electronic_permittivity": 10.67}, "ground_state": {"method": "r²SCAN+rVV10", "program": "dft", "energy_above_hull_meV_per_atom": 0, "magnetic_order": "none"}, "notes_on_the_results": {"notes": ["Its lines under 50 cm⁻¹ aren't counted among the strongest, in the shares or in the efficiencies. They lie close to the laser's own line, and their areas go nearly as the inverse square of an unsure frequency. As calculated, and in percent of the strongest line above 50 cm⁻¹, the area is 1 at 48 cm⁻¹.", "The line at 135 cm⁻¹ is 94% as strong as the strongest, so a small error could make them change places.", "In the vibration at 60 cm⁻¹, with the largest move of an atom taken as 0.1 Å, the first-order changes of length include +0.01 to +0.04 Å for Mg–Bi (2.88 to 3.03 Å long, and changing most at 2.97), −0.02 to 0.00 Å for Ca–Bi (3.22 to 3.28 Å long, and changing most at 3.22) and −0.20 to +0.19 Å for Sr–Bi (3.39 to 3.87 Å long, and changing most at 3.87).", "For the three strongest lines above 50 cm⁻¹, the sites with at least 15% of the kinetic energy are: Bi1 (57%), Sr (22%) and Bi2 (16%) in the A1 line at 60 cm⁻¹; Ca (70%) in the A1 line at 135 cm⁻¹; Bi2 (53%) and Bi1 (42%) in the A1 line at 82 cm⁻¹. An element's sites are numbered in the structure's order.", "With a least direct gap of only 0.86 eV in r²SCAN+rVV10, the Raman strengths are rough, and in our test a gap of 1.2 eV gave ZnO the wrong strongest line. They grow fast as a gap narrows, so any error in the gap shows in them, and a laser of 2.33 eV that is near the real gap, or above it, gives other strengths, by resonance.", "Polar modes are given at their transverse frequencies, with only the Raman area that is scattered within about 15 cm⁻¹ of those. Their longitudinal and oblique waves scatter at other frequencies, up to 256 cm⁻¹, and are left out of the lines, the total and the shares."]}, "run_times": {"this_property": ["r²SCAN+rVV10 finite-difference Γ-point phonons with their ground state (10 atoms, 80 k-points): 98 s on 16 vCPUs (AMD EPYC).", "r²SCAN DFPT permittivity and Born charges with their ground state (10 atoms, 80 k-points, 630-point k-mesh for the density and further k-points of its own for the field's response): 2.7 min on 16 vCPUs (AMD EPYC).", "r²SCAN DFPT Raman tensors and χ⁽²⁾ with their ground state (10 atoms, 75 k-points, 1,521-point k-mesh for the density and further k-points of its own for the field's response): 14 min on 16 vCPUs (AMD EPYC).", "Together these used 4.9 vCPU-hours."]}}